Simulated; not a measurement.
{"formula": "C4H10CuN12", "space_group": "P2_1/c", "property": "band gap", "method": {"name": "HSE06, without phonons or spin–orbit coupling", "program": "dft", "known_error": "In our tests on 44 magnetic insulators of 3d metals, HSE06 missed the measured gap, mostly an edge of absorption, by 0.7 eV on average, and was usually too wide."}, "notes": ["The least direct gap is taken within one spin.", "HSE06's band edges were sought on its k-mesh, at points where the ground state's bands lie at or near their edges, and where its own levels pointed to a narrower gap. So a place that symmetry doesn't fix is usually taken from those bands, and is only rough.", "Excitations within a partly filled d shell can absorb light far below this gap.", "Coordinates of k are in the reciprocal axes of the conventional cell.", "The remaining notes are on the crystal's structure and ground state.", "r²SCAN+rVV10 can choose the wrong magnetic order, or give one to a crystal that really has none."], "caution": "The crystal's structure or ground state is in some doubt; see the notes after the results.", "structure": {"cell": {"a": 6.148, "b": 9.767, "c": 7.637, "beta": 91.58}, "sites": [["Cu", "2a", 0, 0, 0], ["C", "4e", 0.0375, 0.2466, 0.6582], ["C", "4e", 0.252, 0.6103, 0.9762], ["N", "4e", 0.1565, 0.1514, 0.7404], ["N", "4e", 0.1491, 0.1371, 0.1405], ["N", "4e", 0.1773, 0.7376, 0.8953], ["N", "4e", 0.2465, 0.6402, 0.4861], ["N", "4e", 0.3508, 0.2138, 0.772], ["N", "4e", 0.3474, 0.1614, 0.2132], ["H", "4e", 0.1946, 0.5993, 0.1098], ["H", "4e", 0.1894, 0.5257, 0.8973], ["H", "4e", 0.3071, 0.6677, 0.6078], ["H", "4e", 0.3781, 0.6049, 0.4192], ["H", "4e", 0.4287, 0.6083, 0.9774]], "relaxed_in": "r²SCAN+rVV10", "starting_structure": "a measured one from the Crystallography Open Database"}, "values": {"band_gap_eV": 3.5, "gap_type": "between opposite spins", "valence_top_at": "zone-boundary point k = (0.5, 0.5, 0)", "conduction_bottom_at": "near k = (0.21, 0, −0.48)", "least_direct_gap_eV": 3.58, "least_direct_gap_at": "zone-boundary point k = (0.5, 0, 0)", "sizes_of_the_largest_moments_within_atomic_spheres_μB": {"Cu": 0.71}}, "ground_state": {"method": "r²SCAN+rVV10", "program": "dft", "energy_above_hull_meV_per_atom": 300, "band_gap_eV": 1.58, "magnetic_order": "ferromagnetic", "kind_of_order_is_decided_in_this_method": false}, "notes_on_the_results": {"notes": ["The valence top is in the majority spin, and the conduction bottom in the other.", "The remaining notes are on the crystal's structure and ground state.", "The magnetic order is undecided, since the lowest states are too close to rank with confidence.", "The gap depends on the order: in r²SCAN+rVV10 and on the same k-points, another state, with opposed spins and no net moment, has a gap that is 0.12 eV wider."]}, "run_times": {"this_property": ["HSE06 single point with band energies (54 atoms, 24 k-points, bands at 8 k-points, spin-polarised): 88 s on 16 vCPUs (Intel Xeon)."]}}